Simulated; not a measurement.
{"property": "formation energy and charge levels of a defect in a 2D semiconductor or insulator", "host": "monolayer GaSe (GaSe type)", "formula": "GaSe", "defect": "Re on a site of Se", "symbol": "Re_Se", "series": ["Atoms on a site of Se, in monolayer GaSe, with what is put in changing", "Monolayers with Re on the site of an anion, with the host changing"], "method": "Plane-wave PAW DFT in our DFT code, on a free-standing monolayer that repeats only in its plane, with no symmetry and no vibrations. r²SCAN+rVV10 made 87 rough relaxations in a cell of 48 sites at one k-point, from different sites, remade bonds, random moves and net spins, and from the lowest neutral shapes among 120 relaxations in a learned potential. The search had no starts from the learned potential PET-MAD. In 3,051 other cases its starts gave a neutral form over 0.1 eV (4% of a typical gap) below the other first starts' in 1.0%, and such a form of another defect in 2.4%. That test covered only neutral states. r²SCAN+rVV10 relaxed the lowest few at each charge in the main cell of 144 sites at Γ, and HSE06, which has no dispersion here, relaxed the lowest few of those, and each charge's shape at the next. r²SCAN+rVV10 also tried HSE06's lowest. rev-vdW-DF2 relaxed only r²SCAN+rVV10's lowest, or failing that HSE06's. Each of these three functionals has its own lattice, which is held. Forces were brought under 0.025 eV/Å. The charges from −2 to +2 were tried. The screened hybrid is a single point on HSE06's structure. It is r²SCAN with a share of exact exchange that follows the sheet's calculated screening, from 13% at short range to 100% at long range. Spin–orbit coupling is only in the values that name it, which are single points with any moment along the normal. Each listed charge's lowest state in the main cell was tested by our DFT code's search for lower electronic states. A charged cell is corrected to a lone defect by our own form of the dielectric-slab correction (after Komsa and others, Phys. Rev. X 4, 031044), with r²SCAN+rVV10's static polarisabilities and the far atoms' potentials.", "lab_check_and_known_error": "This kind missed its lab check for levels, sites and ionisation energies, and passed it for the type of doping. The levels were measured by tunnelling in Mo and W dichalcogenides on substrates, while these sheets are free, and are themselves uncertain by 0.1 to 0.35 eV. With spin–orbit shifts added, HSE06's one-electron levels missed 21 measured depths by 0.30 eV on average (14% of the gap, against a mark of 10%), mostly by being shallower, and ordered 87% of clearly different pairs rightly. Its charge transition levels missed 12 by 0.29 eV (15%), the screened hybrid's by 0.27 (14%), and both ordered only 55% rightly. HSE06 had the measured type of doping in 24 of 26 cases, and the site, shape or spin in 10 of 14, some of them measured on thicker crystals, and two hosts' ionisation energies missed by 3% on average. Before doubtful measurements were set aside those were 25 of 29, 10 of 15 and, for three hosts, 6%. No formation energy was checked against a measurement. In r²SCAN+rVV10, and mostly in Mo and W dichalcogenides, a cell about twice as large moved formation energies and levels by 0.02 eV on average (under 1% of the mean energy or gap), though a shallow carrier's can move by 0.2. In that functional VASP repeated 49 formation energies to 0.02 eV on average (0.7% of their mean size), and 99 levels to under 0.01 eV (0.3% of the gap). In 59 cases from across this kind, a search with three times the starts found an HSE06 state that was over 0.1 eV lower (4% of a typical gap) at 10 of 195 charges, by up to 0.85 eV, though at none in a Mo or W dichalcogenide.", "definitions": "A defect counts as named while its guests stay near their sites and no other atom leaves its own by most of a bond. Other defects of the same atoms, such as swaps, weren't searched in full. Charge transition levels are thermodynamic, between the lowest shapes and spins found at each charge, and include the weakly screened energy of charging a sheet in vacuum. Of the band gaps, only the screened hybrid's and G₀W₀'s have that energy too, so a level just beyond another method's edge (a negative depth) can be inside a free sheet's gap. The screened hybrid's depths can be a few tenths of an eV too large, as its gap is mostly wider than G₀W₀'s and lacks spin–orbit coupling. A substrate or a dielectric would narrow the gap, and make donors and acceptors shallower. A carrier spreads over the cell if its mean weight on the outer half of the atoms is over 60% of that on all. A charge that is only such a carrier isn't counted, and a method that doesn't hold a charge has no value for its levels. A defect that is positive at mid-gap acts as a donor, and one that is negative as an acceptor, while a neutral one may still be a deep trap. There two charges are given where a level lies within 0.1 eV, and a neutral defect's spread carrier counts as given up. The screening length is 2π times the in-plane polarisability. One-electron levels are Kohn–Sham eigenvalues above that method's valence band, aligned by the far atoms with no charge correction. They're among the ten bands on either side of the last filled one, less those that spread over the cell. Without spin or spin–orbit coupling each holds two electrons. HSE06's solid reservoirs have r²SCAN+rVV10's cells, which are scaled to its own minimum unless they hold layers, chains or molecules. In a limit that is rich in one of the host's elements, the monolayer sets the other's, and no further compound is considered. A method in which the monolayer is unstable against its elements has no such limits. Heights count from the bent sheet, and nearest atoms are in Å from the defect's middle, with z along the normal. Moments are Hirshfeld's. A small v is a vacancy.", "notes": ["HSE06 suits metals poorly, so its formation energies that rest on metallic Re are less sure, though the levels don't rest on that. In HSE06, r²SCAN+rVV10 and rev-vdW-DF2 that metal has a cohesion of about 6.8, 8.0 and 8.1 eV an atom.", "In HSE06 and r²SCAN+rVV10 neutral Re_Se is metastable, since the same atoms are lower as another defect, which is described at the end. No barrier between them was calculated, and no other neutral value is of that form.", "Re_Se(-1) is counted, in r²SCAN+rVV10 and the runs that start from it, with another shape. There: One Re lies 0.25 Å outwards and 0.08 Å sideways from a site of Se, with 3 Ga at 2.42 and 2.45 (×2) Å.", "In the screened hybrid the charge +2 isn't listed as stable, since it's the lowest only at Fermi levels where the perfect sheet itself traps carriers, or within 0.05 eV of those.", "In HSE06 and the screened hybrid the charge +1 is stable over less than 0.15 eV, which is within the method's error."], "host_values": {"lattice_constants_Å": {"HSE06": [3.776], "r²SCAN+rVV10": [3.751], "rev-vdW-DF2": [3.793]}, "bonds_in_HSE06_Å": {"Ga–Ga": [2.46], "Ga–Se": [2.47]}, "band_gap_eV": {"HSE06": 2.85, "screened hybrid": 3.74, "r²SCAN+rVV10": 2.59, "rev-vdW-DF2": 1.86, "r²SCAN+rVV10 with spin–orbit coupling": 2.57, "G₀W₀ from r²SCAN, on HSE06's structure": 3.68}, "valence_band_from_the_vacuum_eV": {"HSE06": -6.31, "screened hybrid": -6.79, "r²SCAN+rVV10": -6.08, "rev-vdW-DF2": -6.02, "r²SCAN+rVV10 with spin–orbit coupling": -6.06}, "static_screening_length_in_r²SCAN+rVV10_Å": 37.5, "carriers_trapped_by_the_perfect_sheet": {"about": "In the same cells and methods, the sheet with no defect was searched for a pair of holes or of electrons that traps itself, from joined atoms and broken bonds, and in HSE06 for a single carrier, from a few distortions. A positive depth means that they are lower trapped than in the band, and a negative one that the state is metastable. No barrier to trapping was calculated, and none of this was checked against a measurement.", "states": [{"carriers": "two electrons", "structure_in_HSE06": "One Ga lies 0.44 Å inwards and 0.91 Å sideways from a site of Ga, with 2 Ga at 2.42 and 2.65 Å and 2 Se at 2.49 Å. From it, that site's other neighbours are 1 Se at 3.48 Å. One Ga lies 0.45 Å inwards and 0.92 Å sideways from a site of Ga, with 2 Ga at 2.42 and 2.65 Å and 2 Se at 2.48 and 2.50 Å. From it, that site's other neighbours are 1 Se at 3.50 Å. Those two sites are 4.51 Å apart.", "transition": "(0/-2)", "below_the_conduction_band_eV": {"HSE06": -0.55, "screened hybrid": -0.11, "r²SCAN+rVV10": -0.57}}, {"carriers": "a hole", "structure_in_HSE06": "No bond is made or broken. The largest moment is 0.08 μB, on Se.", "transition": "(+1/0)", "above_the_valence_band_eV": {"HSE06": -0.27, "screened hybrid": 0.17}}, {"carriers": "two holes", "structure_in_HSE06": "Of the host's atoms, these have drawn apart: Ga–Ga from 2.46 to 4.26 Å.", "transition": "(+2/0)", "above_the_valence_band_eV": {"HSE06": -0.57, "screened hybrid": -0.21, "r²SCAN+rVV10": -0.91}}]}, "formation_energy_eV_per_formula_unit": {"HSE06": -1.42, "r²SCAN+rVV10": -1.26, "rev-vdW-DF2": -1.06}}, "formation_energy_when_neutral_eV": {"caution": "Some of these results are doubtful; see the notes after them.", "from hcp Re and solid Se (P3_121)": {"HSE06": 6.48, "r²SCAN+rVV10": 6.71, "rev-vdW-DF2": 6.7}, "on the two limits": "They are lower bounds, since a guest's own compounds with the host's elements may form first, which can raise them by several eV.", "Ga-rich, with Re from hcp Re": {"HSE06": 5.06, "r²SCAN+rVV10": 5.45, "rev-vdW-DF2": 5.64}, "Se-rich, with Re from hcp Re": {"HSE06": 6.48, "r²SCAN+rVV10": 6.71, "rev-vdW-DF2": 6.7}, "notes_on_the_results": {"caution": ["At the charge 0 the same atoms were 2.6 eV lower as another defect, in HSE06, which isn't counted."]}}, "charge_with_the_Fermi_level_at_mid_gap": {"HSE06": "0", "screened hybrid": "0", "r²SCAN+rVV10": "0", "rev-vdW-DF2": "0"}, "charges_stable_within_the_gap": {"HSE06": [1, 0, -1], "screened hybrid": [1, 0, -1, -2]}, "charge_transition_levels": [{"transition": "(+2/+1)", "from_the_vacuum_eV": {"HSE06": -6.51, "screened hybrid": -6.7, "r²SCAN+rVV10": -6.77, "rev-vdW-DF2": -6.72, "r²SCAN+rVV10 with spin–orbit coupling": -6.76}, "above_the_valence_band_eV": {"HSE06": -0.2, "screened hybrid": 0.1, "r²SCAN+rVV10": -0.69, "rev-vdW-DF2": -0.71, "r²SCAN+rVV10 with spin–orbit coupling": -0.7}, "below_the_conduction_band_eV": {"HSE06": 3.04, "screened hybrid": 3.64, "r²SCAN+rVV10": 3.28, "rev-vdW-DF2": 2.57, "r²SCAN+rVV10 with spin–orbit coupling": 3.27}, "notes_on_the_results": {"caution": ["In HSE06 and the screened hybrid the perfect sheet's own level for trapped holes is deeper than this one or within 0.2 eV of it, so in this step the defect holds them little better, if at all."]}}, {"transition": "(+1/0)", "caution": "Some of these results are doubtful; see the notes after them.", "from_the_vacuum_eV": {"HSE06": -6.27, "screened hybrid": -6.43, "r²SCAN+rVV10": -6.26, "rev-vdW-DF2": -6.14, "r²SCAN+rVV10 with spin–orbit coupling": -6.21}, "above_the_valence_band_eV": {"HSE06": 0.04, "screened hybrid": 0.36, "r²SCAN+rVV10": -0.18, "rev-vdW-DF2": -0.13, "r²SCAN+rVV10 with spin–orbit coupling": -0.16}, "below_the_conduction_band_eV": {"HSE06": 2.81, "screened hybrid": 3.38, "r²SCAN+rVV10": 2.77, "rev-vdW-DF2": 1.99, "r²SCAN+rVV10 with spin–orbit coupling": 2.73}, "notes_on_the_results": {"caution": ["In the screened hybrid the perfect sheet's own level for trapped holes is deeper than this one or within 0.2 eV of it, so in this step the defect holds them little better, if at all. At the charge 0 the same atoms were 2.6 eV lower as another defect, in HSE06, which isn't counted."]}}, {"transition": "(0/-1)", "caution": "Some of these results are doubtful; see the notes after them.", "from_the_vacuum_eV": {"HSE06": -4.12, "screened hybrid": -4.01, "r²SCAN+rVV10": -4.14, "rev-vdW-DF2": -4.47, "r²SCAN+rVV10 with spin–orbit coupling": -4.16}, "above_the_valence_band_eV": {"HSE06": 2.2, "screened hybrid": 2.79, "r²SCAN+rVV10": 1.94, "rev-vdW-DF2": 1.55, "r²SCAN+rVV10 with spin–orbit coupling": 1.9}, "below_the_conduction_band_eV": {"HSE06": 0.65, "screened hybrid": 0.95, "r²SCAN+rVV10": 0.65, "rev-vdW-DF2": 0.32, "r²SCAN+rVV10 with spin–orbit coupling": 0.67}, "notes_on_the_results": {"caution": ["At the charge -1, r²SCAN+rVV10 has another shape or spin than HSE06, and rev-vdW-DF2 starts from that. At the charge 0 the same atoms were 2.6 eV lower as another defect, in HSE06, which isn't counted."]}}, {"transition": "(-1/-2)", "caution": "Some of these results are doubtful; see the notes after them.", "from_the_vacuum_eV": {"HSE06": -3.32, "screened hybrid": -3.28, "r²SCAN+rVV10": -3.35, "rev-vdW-DF2": -3.95, "r²SCAN+rVV10 with spin–orbit coupling": -3.38}, "above_the_valence_band_eV": {"HSE06": 2.99, "screened hybrid": 3.52, "r²SCAN+rVV10": 2.73, "rev-vdW-DF2": 2.07, "r²SCAN+rVV10 with spin–orbit coupling": 2.68}, "below_the_conduction_band_eV": {"HSE06": -0.14, "screened hybrid": 0.22, "r²SCAN+rVV10": -0.14, "rev-vdW-DF2": -0.21, "r²SCAN+rVV10 with spin–orbit coupling": -0.11}, "notes_on_the_results": {"caution": ["At the charge -1, r²SCAN+rVV10 has another shape or spin than HSE06, and rev-vdW-DF2 starts from that."]}}], "agreement_of_the_methods": "HSE06, r²SCAN+rVV10 and rev-vdW-DF2 agree on the sign of the formation energy from the elements, and span 0.23 eV, or 3% of the largest. HSE06, screened hybrid, r²SCAN+rVV10 and rev-vdW-DF2 agree on its charge at mid-gap. From the vacuum, the 4 functionals' (+2/+1) levels span 0.26 eV, or 9% of HSE06's gap. From the vacuum, the 4 functionals' (+1/0) levels span 0.29 eV, or 10% of HSE06's gap. From the vacuum, the 4 functionals' (0/-1) levels span 0.46 eV, or 16% of HSE06's gap. From the vacuum, the 4 functionals' (-1/-2) levels span 0.67 eV, or 24% of HSE06's gap.", "states": [{"charge": 2, "method": "HSE06", "net_spin_μB": 3, "structure": "One Ga lies 1.11 Å outwards and 0.75 Å sideways from a site of Ga, with 2 Se at 2.48 Å and 1 Re at 2.56 Å. From it, that site's other neighbours are 1 Ga at 4.45 Å. One Re lies 0.24 Å outwards and 1.12 Å sideways from a site of Se, with 3 Ga at 2.50 (×2) and 2.56 Å and 2 Se at 2.68 Å. Those two sites are 2.46 Å apart. The sheet bends by 0.2 Å across the cell.", "largest_moments_μB": ["Re 2.65", "Se 0.10", "Se 0.10", "Ga 0.05"], "Bader_charges_e": ["Ga +0.73", "Re +0.14"], "one_electron_levels_in_the_gap_eV": {"HSE06": ["1.97: up, empty, 54% on Ga, 26% on Se, 20% on Re", "2.31: up, empty, 49% on Ga, 38% on Se, 13% on Re", "2.56: up, empty, 59% on Ga, 35% on Se, 7% on Re", "2.59: up, empty, 52% on Ga, 48% on Se", "2.64: up, empty, 53% on Ga, 31% on Se, 15% on Re", "1.74: down, empty, 41% on Ga, 37% on Re, 21% on Se", "1.93: down, empty, 58% on Re, 25% on Ga, 17% on Se", "2.18: down, empty, 49% on Re, 28% on Ga, 23% on Se", "2.38: down, empty, 45% on Ga, 41% on Se, 13% on Re", "2.62 (×2): down, empty, 52% on Ga, 36% on Se, 12% on Re", "2.70: down, empty, 52% on Ga, 40% on Se, 8% on Re", "2.84: down, empty, 58% on Ga, 33% on Se, 9% on Re"], "r²SCAN+rVV10 with spin–orbit coupling": ["1.14: empty", "1.29: empty", "1.48: empty", "1.60: empty", "1.76: empty", "1.92: empty", "2.02: empty", "2.15: empty", "2.26 (×3): empty", "2.30: empty", "2.41: empty", "2.47 (×2): empty", "2.50: empty"]}, "charge_correction_eV": 2.96, "nearest_atoms": ["Ga 0.00 -0.81 2.18", "Re 0.00 1.74 2.50", "Se 1.85 -2.46 2.25", "Se -1.85 -2.46 2.25", "Ga -2.02 1.53 1.04", "Ga 2.02 1.53 1.04", "Se -1.77 3.74 2.40", "Se 1.77 3.75 2.40", "Ga 0.00 -1.57 -2.21", "Ga 0.00 5.00 1.20", "Ga 1.84 -4.77 1.22", "Ga -1.84 -4.77 1.22"]}, {"charge": 1, "method": "HSE06", "net_spin_μB": 4, "structure": "One Re lies 1.01 Å sideways from a site of Se, with 3 Ga at 2.48 (×2) and 2.64 Å and 2 Se at 2.74 Å. Around a taken site of Se, Ga–Ga has closed from 3.78 to 3.25 Å and Ga–Ga has closed from 3.78 to 3.26 Å.", "largest_moments_μB": ["Re 2.76", "Ga 0.21", "Ga 0.19", "Se 0.09", "Se 0.08", "Se 0.08", "Se 0.08"], "Bader_charges_e": ["Re +0.08"], "one_electron_levels_in_the_gap_eV": {"HSE06": ["0.04: up, filled, 61% on Se, 37% on Ga", "2.54: up, empty, 49% on Ga, 33% on Se, 19% on Re", "2.68 (×2): up, empty, 53% on Ga, 34% on Se, 13% on Re", "0.81: down, empty, 48% on Ga, 47% on Se, 5% on Re", "2.23: down, empty, 56% on Re, 27% on Ga, 17% on Se", "2.46 (×2): down, empty, 48% on Re, 29% on Ga, 24% on Se", "2.75: down, empty, 51% on Ga, 44% on Se, 6% on Re"], "r²SCAN+rVV10 with spin–orbit coupling": ["0.04 (×2): filled", "0.31: empty", "1.60: empty", "1.85: empty", "1.94: empty", "2.13: empty", "2.28: empty", "2.38: empty", "2.42: empty", "2.51: empty", "2.54: empty"]}, "charge_correction_eV": 0.74, "nearest_atoms": ["Re 0.00 0.00 2.28", "Ga 0.00 -2.52 1.52", "Ga -2.10 -0.10 0.95", "Ga 2.10 -0.10 0.96", "Se -1.76 2.09 2.35", "Se 1.77 2.09 2.35", "Ga 0.00 3.33 1.16", "Se -1.84 -4.10 2.23", "Se 1.85 -4.11 2.23"], "next_states_found": [{"higher_by_eV": {"HSE06": 0.05}, "net_spin_μB": 2, "structure": "One Re lies 1.02 Å sideways from a site of Se, with 3 Ga at 2.48 (×2) and 2.61 Å and 2 Se at 2.73 Å. Around a taken site of Se, Ga–Ga has closed from 3.78 to 3.25 Å (×2)."}, {"higher_by_eV": {"HSE06": 0.22}, "net_spin_μB": 4, "structure": "One Re lies 0.23 Å outwards and 0.20 Å sideways from a site of Se, with 3 Ga at 2.53 (×2) and 2.60 Å."}]}, {"charge": 0, "method": "HSE06", "net_spin_μB": 3, "structure": "One Re lies 0.28 Å outwards from a site of Se, with 3 Ga at 2.54 Å.", "largest_moments_μB": ["Re 2.98"], "Bader_charges_e": ["Re -0.09"], "one_electron_levels_in_the_gap_eV": {"HSE06": ["2.51: up, empty, 41% on Re, 37% on Ga, 22% on Se", "2.69 (×2): up, empty, 40% on Ga, 30% on Re, 30% on Se", "0.03: down, filled, 57% on Se, 38% on Ga, 5% on Re", "2.35 (×2): down, empty, 52% on Re, 28% on Ga, 19% on Se", "2.46: down, empty, 48% on Re, 31% on Ga, 21% on Se"], "r²SCAN+rVV10 with spin–orbit coupling": ["0.02 (×2): filled", "1.60: empty", "1.89 (×2): empty", "2.07: empty", "2.22: empty", "2.49: empty"]}, "nearest_atoms": ["Re 0.00 0.00 2.62", "Ga -0.01 -2.08 1.18", "Ga -1.81 1.03 1.17", "Ga 1.80 1.03 1.17", "Se -1.88 3.23 2.35", "Se 3.74 -0.01 2.36", "Se 1.87 -3.25 2.35", "Se 1.87 3.24 2.35", "Se -3.75 -0.01 2.35", "Se -1.88 -3.25 2.35"], "next_states_found": [{"higher_by_eV": {"HSE06": 0.05}, "net_spin_μB": 3, "structure": "One Re lies 0.05 Å outwards and 0.93 Å sideways from a site of Se, with 3 Ga at 2.47 (×2) and 2.65 Å and 2 Se at 2.81 Å. Around a taken site of Se, Ga–Ga has closed from 3.78 to 3.20 Å (×2)."}]}, {"charge": -1, "method": "HSE06", "net_spin_μB": 2, "structure": "One Re lies 0.17 Å outwards and 1.00 Å sideways from a site of Se, with 3 Ga at 2.34 and 2.52 (×2) Å and 2 Se at 2.74 Å. Around a taken site of Se, Ga–Ga has closed from 3.78 to 3.13 Å. The sheet bends by 0.2 Å across the cell.", "largest_moments_μB": ["Re 1.89", "Se 0.07", "Se 0.07"], "Bader_charges_e": ["Re -0.11"], "one_electron_levels_in_the_gap_eV": {"HSE06": ["0.19: up, filled, 47% on Se, 31% on Ga, 22% on Re", "0.22: up, filled, 45% on Re, 34% on Se, 21% on Ga", "0.29: up, filled, 47% on Se, 34% on Ga, 19% on Re", "0.34: up, filled, 45% on Re, 36% on Se, 19% on Ga", "0.39: up, filled, 43% on Re, 32% on Se, 25% on Ga", "2.79: up, empty, 48% on Ga, 35% on Se, 17% on Re", "0.04 (×2): down, filled, 57% on Se, 36% on Ga, 6% on Re", "0.08: down, filled, 48% on Se, 38% on Ga, 15% on Re", "0.39: down, filled, 49% on Se, 41% on Ga, 10% on Re", "0.47: down, filled, 45% on Ga, 32% on Se, 23% on Re", "1.07: down, filled, 58% on Re, 21% on Ga, 21% on Se", "2.72: down, empty, 38% on Ga, 33% on Se, 29% on Re"], "r²SCAN+rVV10 with spin–orbit coupling": ["0.03 (×3): filled", "0.08 (×2): filled", "0.17 (×2): filled", "0.35: filled", "0.42: filled", "0.81: filled", "1.41: filled", "2.23 (×2): empty", "2.40: empty"]}, "charge_correction_eV": 0.71, "nearest_atoms": ["Re 0.00 0.00 2.43", "Ga -1.57 1.71 1.43", "Ga 1.57 1.71 1.43", "Ga 0.00 -1.25 0.45", "Se 1.83 -2.04 2.31", "Se -1.83 -2.04 2.32", "Se -1.87 4.12 2.39", "Se 1.86 4.12 2.39"], "next_states_found": [{"higher_by_eV": {"HSE06": 0.01}, "net_spin_μB": 2, "structure": "One Re lies 0.28 Å outwards and 0.06 Å sideways from a site of Se, with 3 Ga at 2.43 and 2.46 (×2) Å."}, {"higher_by_eV": {"HSE06": 0.43}, "net_spin_μB": 4, "structure": "One Re lies 0.59 Å outwards from a site of Se, with 3 Ga at 2.56 Å. Around a taken site of Se, Ga–Ga has closed from 3.78 to 3.29 Å (×3)."}]}, {"charge": -2, "method": "HSE06", "net_spin_μB": 1, "structure": "One Ga lies 1.03 Å inwards and 0.32 Å sideways from a site of Ga, with 1 Re at 2.24 Å and 1 Ga at 2.33 Å. From it, that site's other neighbours are 2 Se at 3.36 and 3.38 Å. One Re lies 1.35 Å sideways from a site of Se, with 3 Ga at 2.24 and 2.53 (×2) Å and 2 Se at 2.60 and 2.62 Å. Around a taken site of Se, Ga–Ga has closed from 3.78 to 2.99 Å. Those two sites are 2.46 Å apart. The sheet bends by 0.2 Å across the cell.", "largest_moments_μB": ["Re 0.96", "Ga -0.06", "Se 0.05"], "Bader_charges_e": ["Ga +0.28", "Re -0.12"], "one_electron_levels_in_the_gap_eV": {"HSE06": ["0.04: up, filled, 62% on Se, 36% on Ga", "0.07: up, filled, 57% on Se, 38% on Ga, 5% on Re", "0.20: up, filled, 43% on Se, 40% on Ga, 17% on Re", "0.37: up, filled, 44% on Se, 36% on Ga, 19% on Re", "0.54: up, filled, 40% on Ga, 38% on Se, 22% on Re", "0.73: up, filled, 44% on Re, 30% on Se, 26% on Ga", "0.83: up, filled, 53% on Re, 26% on Se, 22% on Ga", "0.89: up, filled, 44% on Re, 32% on Se, 23% on Ga", "0.05: down, filled, 62% on Se, 36% on Ga", "0.10: down, filled, 61% on Se, 37% on Ga", "0.29: down, filled, 44% on Ga, 40% on Se, 16% on Re", "0.45: down, filled, 45% on Se, 40% on Ga, 16% on Re", "0.71: down, filled, 46% on Ga, 35% on Se, 18% on Re", "1.06: down, filled, 47% on Re, 29% on Ga, 24% on Se", "1.25: down, filled, 50% on Re, 26% on Ga, 24% on Se", "2.78: down, empty, 40% on Ga, 37% on Se, 22% on Re"], "r²SCAN+rVV10 with spin–orbit coupling": ["0.04 (×2): filled", "0.08 (×2): filled", "0.20: filled", "0.25: filled", "0.37: filled", "0.41: filled", "0.56: filled", "0.64: filled", "0.79: filled", "0.94: filled", "1.01: filled", "1.08: filled", "1.32: filled", "2.26: empty"]}, "charge_correction_eV": 2.9, "nearest_atoms": ["Ga -0.12 -0.87 0.06", "Re 0.00 -0.24 2.20", "Ga 1.60 1.59 1.51", "Ga -1.38 1.65 1.25", "Ga 0.08 -1.09 -2.26", "Se 1.97 -1.90 2.51", "Se -1.81 -2.07 2.69", "Ga 1.95 -4.03 1.25", "Ga -1.75 -4.07 1.27", "Se -1.73 4.18 2.31", "Se 1.97 4.18 2.35", "Se 0.14 1.26 -2.82", "Ga -1.66 2.13 -1.23", "Ga -3.53 -1.11 1.25", "Ga -3.55 -1.10 -1.28", "Ga 3.85 -1.03 1.22", "Se -1.98 -2.28 -2.87", "Ga 1.90 2.10 -1.07", "Se -3.67 1.09 2.28"], "next_states_found": [{"higher_by_eV": {"HSE06": 0.04}, "net_spin_μB": 1, "structure": "One Ga lies 1.11 Å sideways from a site of Ga, with 2 Se at 2.46 Å, 2 Ga at 2.51 and 2.87 Å and 1 Re at 2.65 Å. From it, that site's other neighbours are 1 Se at 3.47 Å. One Re lies 1.33 Å sideways from a site of Se, with 4 Ga at 2.27, 2.56, 2.59 and 2.65 Å and 2 Se at 2.63 and 2.70 Å. Around a taken site of Se, Ga–Ga has closed from 3.78 to 2.96 Å and Ga–Ga has closed from 3.78 to 3.21 Å. Those two sites are 4.51 Å apart. Of the host's atoms, these have drawn apart: Ga–Se from 2.47 to 3.01 Å and Ga–Se from 2.47 to 3.64 Å. The sheet bends by 0.3 Å across the cell."}]}], "lowest_neutral_shapes_of_the_search": [{"method": "r²SCAN+rVV10, roughly, in the small cell", "above_the_lowest_eV": 0.0, "net_spin_μB": 3, "structure": "One Re lies 0.25 Å outwards from a site of Se, with 3 Ga at 2.52 Å."}, {"method": "r²SCAN+rVV10, roughly, in the small cell", "above_the_lowest_eV": 0.08, "net_spin_μB": 3, "structure": "One Re lies 0.07 Å outwards and 0.88 Å sideways from a site of Se, with 3 Ga at 2.46 (×2) and 2.62 Å and 2 Se at 2.81 and 2.91 Å. Around a taken site of Se, Ga–Ga has closed from 3.75 to 3.21 Å (×2)."}, {"method": "r²SCAN+rVV10, roughly, in the small cell", "above_the_lowest_eV": 0.62, "net_spin_μB": 1, "structure": "One Re lies 0.22 Å outwards and 0.29 Å sideways from a site of Se, with 3 Ga at 2.48 (×2) and 2.53 Å."}], "the_same_neutral_atoms_as_another_defect": {"lower_by_eV": {"HSE06": 2.6, "r²SCAN+rVV10": 2.48}, "method": "HSE06", "net_spin_μB": 1, "structure": "One Re lies 2.43 Å inwards and 0.12 Å sideways from a site of Se, with 6 Ga at 2.43 (×3) and 2.52 (×3) Å and 1 Se at 2.73 Å. Around a taken site of Se, Ga–Ga has closed from 3.78 to 3.32 Å (×2)."}, "run_times": ["r²SCAN+rVV10 single point in our DFT code (48 atoms): 17 s on 4 vCPUs (AMD EPYC).", "r²SCAN+rVV10 rough relaxations of the search, up to eight in turn, in our DFT code, 23 runs (48 atoms): 127 to 2,623 s each on 4 vCPUs (AMD EPYC 9755).", "relaxations with a learned potential, and not DFT (48 atoms): 3 s on one shared H100.", "r²SCAN+rVV10 single point in our DFT code, 7 runs (144 atoms): 64 to 483 s each on 16 vCPUs (AMD EPYC, AMD EPYC 9755).", "r²SCAN+rVV10 relaxation in our DFT code, 17 runs (144 atoms): 278 to 1,039 s each on 16 vCPUs (AMD EPYC 9755, Intel Xeon 6975P-C).", "HSE06 single point in our DFT code (144 atoms): 14 s on one H200.", "HSE06 relaxation in our DFT code, 20 runs (144 atoms): 22 to 53 s each on one H100.", "r²SCAN+rVV10 search for a lower electronic state in our DFT code, 9 runs (144 atoms): 599 to 1,586 s each on 16 vCPUs (AMD EPYC 9755).", "HSE06 search for a lower electronic state in our DFT code, 9 runs (144 atoms): 45 to 136 s each on one H100.", "screened hybrid single point in our DFT code (144 atoms): 48 s on one H200.", "screened hybrid single point with a search for a lower electronic state in our DFT code, 5 runs (144 atoms): 152 to 209 s each on one H100.", "rev-vdW-DF2 single point in our DFT code (144 atoms): 47 s on 16 vCPUs (AMD EPYC).", "rev-vdW-DF2 relaxation with a search for a lower electronic state in our DFT code, 5 runs (144 atoms): 502 to 982 s each on 16 vCPUs (AMD EPYC 9755).", "r²SCAN+rVV10 spin–orbit single point in our DFT code (144 atoms): 16 s on one H200.", "r²SCAN+rVV10 spin–orbit single point with a search for a lower electronic state in our DFT code, 5 runs (144 atoms): 50 to 94 s each on one H100."]}